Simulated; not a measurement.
{"formula": "SrNb2V2O11", "space_group": "Cm", "property": "band gap", "method": {"name": "HSE06, without phonons or spin–orbit coupling, but for the values that name the coupling", "program": "dft", "known_error": "In our tests on 25 oxides of early transition metals to which it gave 2 to 4 eV, HSE06 missed the measured gap, mostly an edge of absorption, by 0.4 eV on average, and was usually too wide."}, "structure": {"cell": {"a": 9.524, "b": 5.552, "c": 9.503, "beta": 109.21}, "sites": [["Sr", "2a", 0, 0, 0], ["Nb", "2a", 0.0863, 0, 0.3896], ["Nb", "2a", 0.827, 0, 0.6116], ["V", "2a", 0.366, 0, 0.1851], ["V", "2a", 0.5735, 0, 0.8156], ["O", "2a", 0.2328, 0, 0.2717], ["O", "2a", 0.2718, 0, 1.0065], ["O", "2a", 0.5984, 0, -0.0058], ["O", "2a", 0.7466, 0, 0.7897], ["O", "2a", 0.9266, 0, 0.4685], ["O", "4b", 0.1918, 0.2505, 0.5165], ["O", "4b", 0.4746, 0.2593, 0.2262], ["O", "4b", 0.4743, 0.2592, 0.7444]], "relaxed_in": "r²SCAN", "starting_structure": "a calculated one from the Open Quantum Materials Database"}, "values": {"band_gap_eV": 3.7, "gap_type": "direct", "valence_top_at": "Γ", "conduction_bottom_at": "Γ", "least_direct_gap_eV": 3.7, "band_gap_with_spin_orbit_eV": 3.68}, "measured": ["Measured: band gap 2.01 eV (powder, UV-vis diffuse reflectance)."], "ground_state": {"method": "r²SCAN", "program": "dft", "energy_above_hull_meV_per_atom": 0, "band_gap_eV": 2.73, "magnetic_order": "none"}, "notes_on_the_results": {"notes": ["The gap with spin–orbit coupling is HSE06's, less the 0.02 eV that the coupling takes from the gap in r²SCAN on this structure."]}, "run_times": {"this_property": ["HSE06 single point (16 atoms, 32 k-points): 41 s on 16 vCPUs (AMD EPYC).", "r²SCAN+SOC single point with band energies (16 atoms, 32 k-points, with a search for the band edges): 5.5 min on 16 vCPUs (AMD EPYC).", "Together these used 98 vCPU-minutes.", "Of these, the runs added for a study of the band edges with spin–orbit coupling used 87 vCPU-minutes."]}}